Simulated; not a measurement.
{"formula": "Ca2CuIrO6", "space_group": "P-1", "property": "band gap and magnetic moments under pressure", "method": {"name": "r²SCAN, from cells of slightly less and more volume with the shape and atoms relaxed, at 0 K", "program": "dft", "known_error": "In our tests of r²SCAN on nine mostly stiff crystals without moments, the gap's dE/d ln V was on average 1.0 eV from the measured one and its dE/dP 7 meV per GPa, though a soft crystal's error per GPa can be many times that, and those tests say nothing of a magnet's slopes."}, "notes": ["The slopes leave out spin–orbit coupling, which can change them.", "The remaining notes are on the crystal's structure and ground state.", "With spin–orbit coupling a gap in r²SCAN is usually too narrow, so it needn't be nearer the real one than the gap without.", "The magnetic orders were compared without spin–orbit coupling, which is strong on Ir, and can change which is lowest.", "r²SCAN can choose the wrong magnetic order, or give one to a crystal that really has none."], "caution": "Some of these results are doubtful; see the notes after them.", "values": {"gap_slope_with_pressure_meV_per_GPa": null, "gap_slope_with_log_volume_eV": null, "least_direct_gap_slope_with_log_volume_eV": null, "log_moment_slope_with_log_volume": 0.19, "hydrostatic_bulk_modulus_GPa": 110}, "structure": {"cell": {"a": 5.217, "b": 5.275, "c": 5.585, "alpha": 118.13, "beta": 116.99, "gamma": 89.98}, "sites": [["Ca", "2i", 0.2345, 0.7245, 0.459], ["Cu", "1a", 0, 0, 0], ["Ir", "1e", 0.5, 0.5, 0], ["O", "2i", 0.181, 0.6846, 0.9883], ["O", "2i", 0.2385, 0.2085, 0.5571], ["O", "2i", 0.3619, 0.2661, 0.1246]], "relaxed_in": "r²SCAN", "starting_structure": "a calculated one from the Alexandria database"}, "ground_state": {"method": "r²SCAN", "program": "dft", "energy_above_hull_meV_per_atom": 56, "band_gap_eV": 0.42, "band_gap_with_spin_orbit_eV": 0.28, "magnetic_order": "antiferromagnetic"}, "notes_on_the_results": {"notes": ["With 2% less and more volume (steps of 0.02 in ln V), and the shape and atoms relaxed, in the same magnetic order, the pressure changes by +2.35 and −2.05 GPa, which is a bulk modulus of 110 GPa. Each 1% of volume changes a by 0.10%, b by 0.03% and c by 0.39%, and the angles too.", "The r²SCAN gap changes by −106 meV when squeezed and by +76 meV when stretched. Those make no single slope. The squeezed side alone gives a dE/d ln V of 5.30 eV and the stretched side 3.79, and neither counts as a result.", "The least direct gap changes by −49 meV when squeezed and by −8 meV when stretched. Those make no single slope. The squeezed side alone gives a dE/d ln V of 2.43 eV and the stretched side −0.41, and neither counts as a result.", "The integral of the spin density's size, which is 0.32 μB per atom, changes by −0.36% when squeezed and by +0.41% when stretched, so d ln m/d ln V is 0.19.", "The remaining notes are on the crystal's structure and ground state.", "Another structure of this formula, one from the Materials Project in space group P2_1/c, lies 28 meV per atom below the crystal.", "Without a U, the gap in r²SCAN of a compound with moments on an open d shell can be several times too narrow."]}, "run_times": {"this_property": ["r²SCAN relaxation in a fixed cell, 9 runs (20 atoms, 150 k-points, spin-polarised): from 31 s (2 steps) to 1.8 min (4 steps) on 16 vCPUs, summing to 8.8 min.", "r²SCAN single point with band energies, 3 runs (20 atoms, 150 k-points, bands at 95 k-points, spin-polarised): 17 to 53 s each on 16 vCPUs, summing to 1.9 min.", "Together these used 2.9 vCPU-hours."]}}